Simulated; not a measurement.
{"film": "amorphous Ga–Zn oxide (Ga:Zn = 1:1)", "defect": "one H in an oxygen vacancy", "method": "Plane-wave PAW DFT in VASP 6.6.1, with the potentials In_d, Ga_d_GW, Zn, O and H, at 450 eV, in a periodic amorphous cell of about 72 metal atoms, made self-consistent at the one k-point (¼, ¼, ¼). Each run begins with a rough one in PBEsol, which in a charged cell gives a BRMIX warning, as it starts from neutral atoms. Every run is a single point at a structure that r²SCAN relaxed in our DFT code, in a cell that a learned potential had quenched. A defect's structure is a minimum from a search about one site. It needn't be the lowest there, nor its charge the stable one. The cell has one defect for about 100 O, and a uniform background cancels any charge. Its O are matched to the perfect film's by the least movement, which also names any vacant site, and a distance from the defect is from the nearest of that site and its H. r²SCAN and LAK are meta-GGAs, and HSE06 is a screened hybrid. A hyperfine coupling, as ESR or ENDOR sees it, is between the cell's one unpaired electron and a nucleus, with the atoms at rest, scalar relativity and no spin–orbit coupling. It has an isotropic (Fermi contact) part and a dipolar one, and its principal values include both. The core's polarisation is included for O, and left out for the metals. The nuclear g-factors are 5.586 for ¹H, −0.758 for ¹⁷O, 1.231 for ¹¹⁵In, 1.344 for ⁶⁹Ga and 0.350 for ⁶⁷Zn, from PySCF's table. An atom's spin is that within its own sphere, so the atoms' spins add up to less than one, and H's small sphere holds only about 37% of a neutral H atom's. The spread is the share of the atoms over which the spin lies, by the participation ratio of their spins' sizes. The pattern's standard deviation is that in field of all the ESR lines together, resolved splittings included, from the couplings of all the cell's In, Ga and H, taken as those isotopes, over all directions, at a g of 2 and in a much greater field. It isn't one line's width, and where one nucleus gives most of it, ESR may see separate lines. In, Ga and Zn count as bonded to O within 2.65, 2.35 and 2.5 Å, and to H within 2.45, 2.2 and 2.25, and H to O within 1.3.", "film's_making": "The film is modelled by 8 cubic, periodic and stoichiometric cells of 162 atoms, with no surface and no hydrogen of their own. A learned potential cooled each from a melt, at 10 K/ps from 1,900 to 700 K, at no pressure. r²SCAN relaxed the cells to zero pressure, though a cube keeps a shear stress of about 1 GPa, and aged them: it put a vacancy (neutral, and +2) or a proton at each O, or a hydride beside each metal atom, relaxed, undid that and relaxed again, and kept any form that was over 0.04 eV lower with no O–O or metal–metal bond. A wider search can still find lower ones. A sputtered or ALD film isn't made so, and its structure may differ.", "known_errors": "Such a form is almost never the stable one, and many sites have none. Of about 2,100, 99% lay over the mean of the two neighbouring charges in HSE06, and a neutral H atom by 1.7 to 3.2 eV. In eight small radicals in r²SCAN, each element's largest principal values were on average within 3% of those of PySCF with all electrons. In another, whose spin lies in a p orbital of O, r²SCAN's isotropic part there was 50% too large, and HSE06's 4%. At a Zn with spin in its d shell, the core's term that is left out can exceed the isotropic coupling. In six defects' cells in r²SCAN, four k-points moved the largest isotropic coupling by at most 3%, though in three the gap closed, so a larger cell, which wasn't tried, might not hold the electron so. LAK's and HSE06's values are at r²SCAN's structure, and would differ at their own. No second code has repeated a film.", "lab_check": "Against the largest principal values at ten nuclei, of interstitial Zn in ZnSe, H in CaF₂, muonium in MgO and the radicals ZnH, GaO and InO, HSE06's median miss was 5%, with eight within 30%, which passes our bars of 15% and three quarters. r²SCAN's was 5%, and LAK's 6%. But the only Ga and In among them, in GaO and InO, were 46 and 68% too small in HSE06, 30 and 44% in r²SCAN, and 10 and 12% in LAK. We found no measured coupling of a vacancy, or in a film.", "series": "Hyperfine couplings: single H atoms in oxygen vacancies in amorphous Ga–Zn oxide (Ga:Zn = 1:1)", "cell": {"name": "cell 4, site 148, from a later search", "atoms_with_no_defect": "Ga36 Zn36 O90", "side_Å": 12.64, "film's_density_g/cm³": 5.17}, "charge": "0", "hydrogen_is": "H on metal", "metals_about_the_vacant_site_in_the_perfect_film": "Ga2Zn2", "atoms_within_4_Å_of_the_defect_or_described_below,_by_their_numbers_in_this_cell,_xyz_in_Å": "the vacant site: -0.08 -0.34 0.57; H 161: 0.00 0.00 0.00; Ga 21: 0.66 -1.06 -1.00; Ga 10: -1.48 0.11 1.37; Zn 71: 0.53 -1.98 1.92; O 154: -0.24 1.25 2.27; Zn 51: 1.63 0.75 1.85; O 108: 1.00 -2.55 0.10; O 98: 1.75 0.07 -2.05; O 88: -2.77 0.23 0.04; O 145: 2.27 -1.09 2.04; Zn 45: 1.45 2.05 -1.43; O 114: -0.37 -1.58 -2.44; O 138: 2.23 1.86 0.35; O 81: -0.35 2.54 -1.89; O 91: -2.50 0.21 3.04; O 150: -0.34 -2.41 3.51; Zn 57: -2.18 -1.93 3.08; Zn 60: 3.15 -2.32 0.71; Ga 22: -3.33 1.70 -0.96; Zn 65: 0.73 -0.44 -3.77; O 147: -2.43 3.03 -0.16; O 115: -3.25 -2.44 1.52", "electrons": "one more than O²⁻, OH⁻, H⁻ and H₂ need", "spin's_spread": {"r²SCAN": 0.044, "LAK": 0.043, "HSE06": 0.04}, "atom_with_the_most_spin_in_its_sphere": {"r²SCAN": "Ga 10", "LAK": "Ga 10", "HSE06": "Ga 10"}, "nuclei,_which_are_any_H_and_the_atoms_with_the_most_spin_or_contact_density": [{"nucleus": "¹H of atom 161", "neighbours_(and_how_many_O_each_metal_has)": "Ga at 1.60 Å (3 O), Ga at 2.02 Å (3 O); nearest O at 2.60 and 2.70 Å", "spin_in_s,_p_and_d": {"r²SCAN": "0.019 0.002 0.000", "LAK": "0.017 0.002 0.000", "HSE06": "0.017 0.002 0.000"}, "isotropic_coupling_MHz": {"r²SCAN": 74.8, "LAK": 66.7, "HSE06": 66.5}, "principal_values_MHz": {"r²SCAN": [68.2, 70.0, 86.1], "LAK": [60.0, 61.6, 78.4], "HSE06": [59.5, 61.6, 78.4]}}, {"nucleus": "⁶⁹Ga of atom 10", "neighbours": "O at 1.86, 1.91 and 1.96 Å; H at 2.02 Å; nearest metal Zn at 2.75 Å", "from_the_defect_Å": 1.68, "in_the_perfect_film": "O at 1.89, 1.90, 1.94, 1.96 and 2.10 Å; nearest metal Ga at 2.91 Å", "moved_from_there_Å": 0.71, "spin_in_s,_p_and_d": {"r²SCAN": "0.110 0.094 0.012", "LAK": "0.112 0.096 0.011", "HSE06": "0.115 0.098 0.013"}, "isotropic_coupling_MHz": {"r²SCAN": 2168, "LAK": 2198, "HSE06": 2236}, "principal_values_MHz": {"r²SCAN": [2102, 2109, 2291], "LAK": [2129, 2133, 2333], "HSE06": [2168, 2173, 2367]}}, {"nucleus": "¹⁷O of atom 150", "neighbours_(and_how_many_O_each_metal_has)": "Ga at 1.85 Å (4 O), Zn at 1.87 Å (3 O), Zn at 1.95 Å (4 O)", "from_the_defect_Å": 3.61, "in_the_perfect_film": "Ga at 1.86 Å (4 O), Zn at 1.86 Å (4 O), Zn at 1.93 Å (4 O)", "moved_from_there_Å": 0.16, "spin_in_s,_p_and_d": {"r²SCAN": "0.007 0.056 0.000", "LAK": "0.007 0.058 0.000", "HSE06": "0.007 0.053 0.000"}, "isotropic_coupling_MHz": {"r²SCAN": -61.2, "LAK": -62.7, "HSE06": -59.6}, "principal_values_MHz": {"r²SCAN": [-50.0, -50.1, -83.5], "LAK": [-52.2, -52.3, -83.7], "HSE06": [-48.5, -48.7, -81.5]}}, {"nucleus": "¹⁷O of atom 154", "neighbours_(and_how_many_O_each_metal_has)": "Ga at 1.87 Å (5 O), Ga at 1.91 Å (3 O), Zn at 1.98 Å (4 O)", "from_the_defect_Å": 2.33, "in_the_perfect_film": "Ga at 1.81 Å (4 O), Ga at 1.94 Å (5 O), Zn at 2.00 Å (5 O)", "moved_from_there_Å": 0.3, "spin_in_s,_p_and_d": {"r²SCAN": "0.005 0.052 0.000", "LAK": "0.005 0.053 0.000", "HSE06": "0.005 0.050 0.000"}, "isotropic_coupling_MHz": {"r²SCAN": -43.1, "LAK": -43.7, "HSE06": -42.3}, "principal_values_MHz": {"r²SCAN": [-32.4, -32.6, -64.5], "LAK": [-33.4, -33.6, -64.1], "HSE06": [-31.7, -31.8, -63.6]}}, {"nucleus": "⁶⁷Zn of atom 71", "neighbours": "O at 1.87, 1.96 and 1.96 Å; nearest metal Zn at 2.91 Å", "from_the_defect_Å": 2.21, "in_the_perfect_film": "O at 1.86, 1.97, 1.99 and 2.12 Å; nearest metal Zn at 2.77 Å", "moved_from_there_Å": 0.11, "spin_in_s,_p_and_d": {"r²SCAN": "0.013 0.023 0.020", "LAK": "0.011 0.024 0.020", "HSE06": "0.014 0.025 0.017"}, "isotropic_coupling_MHz": {"r²SCAN": 59.0, "LAK": 49.1, "HSE06": 60.4}, "principal_values_MHz": {"r²SCAN": [50.3, 56.4, 70.3], "LAK": [39.9, 46.1, 61.4], "HSE06": [51.8, 57.3, 72.1]}}, {"nucleus": "⁶⁹Ga of atom 21", "neighbours": "O at 1.84, 1.89 and 1.89 Å; H at 1.60 Å; nearest metal Zn at 2.84 Å", "from_the_defect_Å": 1.6, "in_the_perfect_film": "O at 1.84, 1.85, 1.88 and 1.89 Å; nearest metal Zn at 2.84 Å", "moved_from_there_Å": 0.14, "spin_in_s,_p_and_d": {"r²SCAN": "0.015 0.020 0.003", "LAK": "0.015 0.019 0.003", "HSE06": "0.015 0.020 0.003"}, "isotropic_coupling_MHz": {"r²SCAN": 294, "LAK": 280, "HSE06": 289}, "principal_values_MHz": {"r²SCAN": [279, 281, 321], "LAK": [266, 267, 307], "HSE06": [275, 276, 317]}}, {"nucleus": "⁶⁹Ga of atom 22", "neighbours": "O at 1.80, 1.81, 1.87 and 1.94 Å; nearest metal Zn at 3.11 Å", "from_the_defect_Å": 3.86, "in_the_perfect_film": "O at 1.79, 1.83, 1.90 and 1.93 Å; nearest metal Ga at 2.91 Å", "moved_from_there_Å": 0.05, "spin_in_s,_p_and_d": {"r²SCAN": "0.004 0.004 0.001", "LAK": "0.003 0.004 0.001", "HSE06": "0.003 0.004 0.001"}, "isotropic_coupling_MHz": {"r²SCAN": 68.4, "LAK": 60.6, "HSE06": 57.2}, "principal_values_MHz": {"r²SCAN": [65.5, 65.8, 74.0], "LAK": [57.5, 57.8, 66.4], "HSE06": [54.4, 54.6, 62.6]}}], "ESR_pattern's_standard_deviation_mT": {"whole": {"r²SCAN": 87.5, "LAK": 88.7, "HSE06": 90.2}, "without_the_nucleus_that_adds_most": {"r²SCAN": 12.5, "LAK": 11.8, "HSE06": 12.1}}, "run_times": ["r²SCAN single point with spin, and hyperfine couplings, in VASP (162 atoms): 1,586 s on 16 vCPUs (AMD EPYC).", "LAK single point with spin, and hyperfine couplings, in VASP (162 atoms): 1,158 s on 16 vCPUs (Intel Xeon).", "HSE06 single point with spin, and hyperfine couplings, in VASP (162 atoms): 3,044 s on 32 vCPUs (Intel Xeon)."]}